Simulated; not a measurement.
{"formula": "Sc4RuAg", "space_group": "P4/mmm", "property": "electric field gradients and quadrupole couplings", "method": {"name": "r²SCAN", "program": "dft", "known_error": "In our tests on 74 crystals, none a known magnet or with a U, 83 quadrupole couplings lay typically 10% from the measured ones, but small ones can be far off, and in four salts with nearly degenerate d orbitals Fe's Mössbauer splittings were mostly 1.6 to 3 times too large."}, "notes": ["The gradients are for atoms at rest. Vzz is the tensor's principal value of largest size. A coupling is the size of eQVzz/h, for the isotope's tabulated quadrupole moment Q (Stone, IAEA, INDC(NDS)-0833, 2021). A site's number counts its element's sites in the structure's order.", "The gradients are those of the magnetic state, whose order, uneven filling of the orbitals or slight distortion can give a site a gradient or an asymmetry that the structure's symmetry forbids. Where it makes a site's atoms differ, the largest is given. An NQR line leaves out the hyperfine field of that order, which would split it."], "caution": "Some of these results are doubtful; see the notes after them.", "values": {"sites": {"Sc1": {"Vzz_1e21_V_per_m2": 0.73, "asymmetry": 0.0, "Vzz_axis": "along c", "isotope": "45Sc", "quadrupole_coupling_size_MHz": 3.91, "highest_NQR_line_MHz": 0.837}, "Sc2": {"Vzz_1e21_V_per_m2": 0.3, "asymmetry": 0.0, "Vzz_axis": "along c (towards a neighbouring Sc)", "isotope": "45Sc", "quadrupole_coupling_size_MHz": 1.57, "highest_NQR_line_MHz": 0.337}, "Ru": {"Vzz_1e21_V_per_m2": 5.69, "asymmetry": 0.0, "isotope": "101Ru", "quadrupole_coupling_size_MHz": 63.3, "highest_NQR_line_MHz": 19.0}, "Ag": {"Vzz_1e21_V_per_m2": -2.06, "asymmetry": 0.0}}}, "structure": {"cell": {"a": 3.273, "c": 11.492}, "sites": [["Sc", "2g", 0, 0, 0.339], ["Sc", "2h", 0.5, 0.5, 0.131], ["Ru", "1a", 0, 0, 0], ["Ag", "1d", 0.5, 0.5, 0.5]], "relaxed_in": "r²SCAN", "starting_structure": "a calculated one from the Alexandria database"}, "ground_state": {"method": "r²SCAN", "program": "dft", "energy_above_hull_meV_per_atom": 79, "magnetic_order": "antiferromagnetic", "kind_of_order_is_decided_in_this_method": false}, "notes_on_the_results": {"notes": ["At Ru and Ag, a coarser mesh of k-points may change the gradient by up to a quarter, or by 0.04 × 10²¹ V/m² where it is small.", "The remaining notes are on the crystal's structure and ground state.", "The magnetic order is undecided, since a last start reached a state below the one that is given, and no other orders were tried there. DFT often gives a metal weak moments that the real one lacks, so this one's may not be real.", "Against the structure on which the magnetic orders were first compared, the lowest one's relaxation strains the crystal by up to 3.2% and shifts atoms by up to 0.06 Å.", "Relaxed from the opposed order's symmetrised structure and larger moments, the crystal reaches a state with parallel spins that lies 17.1 meV per magnetic atom below the state that is given. That shifts atoms by up to 0.03 Å, and the gain includes any tilts or other moves that come with it."]}, "run_times": {"this_property": ["r²SCAN single point with electric field gradients, 2 runs (6 atoms, spin-polarised): 43 s (1,536 k-points) and 84 s (3,240 k-points) on 16 vCPUs (AMD EPYC)."]}}